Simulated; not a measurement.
{"formula": "CaBi6O4(PO4)4", "space_group": "P-1", "property": "Bader charges", "method": {"name": "r²SCAN, with Bader's analysis of the density", "program": "our DFT code", "known_error": "In our tests on over 100 crystals, our DFT code's and VASP's mean charges of an element differed by 0.01 e in the median, and by about 0.3 e at most, in perchlorates, where our DFT code's match a calculation with all the electrons."}, "notes": ["Sites are numbered by element in the order of the structure's list, and are given only where an element's atoms differ by 0.05 e or more.", "A Bader charge is not an oxidation state: in a salt it's usually smaller, and in an alloy it also counts how the atoms share the space.", "Our own script averages the atoms' charges, and gives any maximum of the density on a bond between two like atoms of a non-metal or metalloid to those atoms.", "The values leave out spin–orbit coupling.", "The remaining notes are on the crystal's structure and ground state.", "With spin–orbit coupling a gap in r²SCAN is usually too narrow, so it needn't be nearer the real one than the gap without."], "values": {"mean_charges_e": {"Ca": 1.67, "Bi": 2.06, "P": 3.86, "O": -1.47}, "charges_of_unlike_sites_e": {"Bi1": 2.02, "Bi2": 2.04, "Bi3": 2.11, "O1": -1.53, "O2": -1.55, "O3": -1.55, "O4": -1.51, "O5": -1.53, "O6": -1.23, "O7": -1.55, "O8": -1.52, "O9": -1.23, "O10": -1.53}, "mean_basin_volumes_Å3": {"Ca": 11.9, "Bi": 18.1, "P": 2.8, "O": 14.4}}, "structure": {"cell": {"a": 6.913, "b": 7.587, "c": 9.232, "alpha": 107.04, "beta": 93.77, "gamma": 112.47}, "sites": [["Ca", "1a", 0, 0, 0], ["Bi", "2i", 0.1895, 0.6973, 0.6748], ["Bi", "2i", 0.3372, 0.1327, 0.5123], ["Bi", "2i", 0.4315, 0.788, 0.0823], ["P", "2i", 0.0513, 0.2665, 0.7621], ["P", "2i", 0.3391, 0.3893, 0.2522], ["O", "2i", 0.0542, 0.7967, 0.4095], ["O", "2i", 0.1104, 0.8298, 0.146], ["O", "2i", 0.1205, 0.2432, 0.2692], ["O", "2i", 0.1491, 0.5008, 0.834], ["O", "2i", 0.225, 0.1846, 0.7603], ["O", "2i", 0.3192, 0.9079, 0.9015], ["O", "2i", 0.3446, 0.3136, 0.0794], ["O", "2i", 0.3589, 0.6086, 0.3078], ["O", "2i", 0.4472, 0.9713, 0.6349], ["O", "2i", 0.4798, 0.6212, 0.6483]], "relaxed_in": "r²SCAN", "starting_structure": "a measured one from the Crystallography Open Database"}, "ground_state": {"method": "r²SCAN", "program": "our DFT code", "energy_above_hull_meV_per_atom": 0, "magnetic_order": "none"}, "notes_on_the_results": {"notes": ["The remaining notes are on the crystal's structure and ground state.", "Without spin–orbit coupling, a wide gap in r²SCAN of an oxide of Bi is typically within about 10% of the measured edge of absorption."]}, "run_times": {"this_property": ["Our DFT code, r²SCAN single point with Bader charges (31 atoms, 100 k-points): 21 s on 16 vCPUs (AMD EPYC)."]}}